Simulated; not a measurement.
{"formula": "Y5Ge3C", "space_group": "P6_3/mcm", "property": "surface energy and work function", "of": {"face": "(0 0 0 1)", "termination": "half a plane of Y2C, with Y3Ge3 at 1.63 Å beneath it as cut"}, "method": {"name": "r²SCAN on a slab", "program": "dft", "known_error": "In our r²SCAN tests, work functions were 0.2 eV too low on average and up to 0.7 (37 faces of 16 crystals), and five elements' mean surface energies within 21% of measurement; compounds' are untested."}, "notes": ["The surface stress is rough: in our test on one face of a metal, it went from 0.8 to 1.9 N/m with the mesh and the thickness.", "The cut leaves half of one plane on each side, and a face that ends in a whole plane can have very different values.", "The cut breaks 19.3 Y–Ge (3.04 to 3.64 Å), 4.8 Y–C (2.48 Å) and 3.2 Y–Y (3.26 Å) bonds per nm², for the two new faces together.", "The slab is bare and stoichiometric. A learned potential (PET-OMat) chose its cut and starting positions, from which r²SCAN relaxed it, with its middle held. A reconstruction may have been missed, and no other thickness was tried."], "caution": "Some of these results are doubtful; see the notes after them.", "values": {"surface_energy_J_per_m2": 1.07, "work_function_eV": 2.48, "tensile_surface_stress_averaged_over_directions_N_per_m": -0.5, "outer_atoms_move_out_from_slab_middle_A": {"Y": -0.04, "C": -1.81}}, "structure": {"cell": {"a": 8.479, "c": 6.523}, "sites": [["Y", "4d", "1/3", "2/3", 0], ["Y", "6g", 0.2205, 0, 0.25], ["Ge", "6g", 0.5892, 0, 0.25], ["C", "2b", 0, 0, 0]], "relaxed_in": "r²SCAN", "starting_structure": "a calculated one from the Materials Project", "slab": {"atoms": 72, "thickness_A": 13.0, "surface_cell": {"a": 8.48, "b": 14.69, "gamma": 90.0}}}, "ground_state": {"method": "r²SCAN", "program": "dft", "energy_above_hull_meV_per_atom": 34, "magnetic_order": "none"}, "notes_on_the_results": {"notes": ["Relaxing forms new C–C bonds of 1.38 Å.", "It moves C atoms by up to 1.8 Å, so the values are of a face that has rearranged, and may no longer end as it was cut."]}, "run_times": {"this_property": ["The learned potential PET-OMat, first guess at the structure, which DFT may not use (18 atoms): 16 s on 4 vCPUs (AMD EPYC).", "The learned potential PET-OMat, screening and relaxations of candidate slabs, 3 runs (at most 112 atoms): from 3.0 min (1 face) to 5.7 min (12 faces) on 16 vCPUs, summing to 12 min.", "r²SCAN relaxation in a fixed cell, 2 runs (72 atoms, 15 k-points, cell with vacuum): 3.7 min (9 steps) and 6.6 min (6 steps) on 16 vCPUs.", "r²SCAN single point, 2 runs: 7 s (18 atoms, 616 k-points) and 8 s (72 atoms, 28 k-points, cell with vacuum) on one H100 GPU.", "r²SCAN single point (72 atoms, 28 k-points, cell with vacuum): 2.7 min on 16 vCPUs (AMD EPYC).", "r²SCAN single point (36 atoms, 280 k-points): 3.9 min on 4 vCPUs (AMD EPYC 9R45).", "r²SCAN relaxation in a fixed cell, 2 runs (cell with vacuum): 43 s (36 atoms, 30 k-points, 4 steps) and 2.2 min (72 atoms, 15 k-points, 9 steps) on 16 vCPUs (AMD EPYC).", "r²SCAN single point, 3 runs: from 39 s (36 atoms, 63 k-points, cell with vacuum) to 1.7 min (72 atoms, 28 k-points, cell with vacuum) on 16 vCPUs (AMD EPYC), summing to 3.0 min.", "Together these used 8.6 vCPU-hours and 15 s of an H100.", "These runs were for 4 cuts of its faces together."]}}